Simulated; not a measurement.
{"formula": "Na2PrErTe4", "space_group": "P2/m", "property": "band gap", "method": {"name": "HSE06, without phonons or spin–orbit coupling, but for the values that name the coupling", "program": "our DFT code", "known_error": "In our tests on six semiconductors with 4f electrons in the core, HSE06's gap was narrower than the measured one, mostly an edge of absorption, by 0.35 eV on average and by up to 0.6."}, "notes": ["Real 4f levels can lie within the gap, and absorb light below it.", "The remaining notes are on the crystal's structure and ground state.", "Pr and Er are calculated as trivalent, with their 4f electrons held in the core, so those moments and levels are left out. Their PAW files are pslibrary's, regenerated with an added f projector that was set by agreement with VASP.", "The ground state's values with spin–orbit coupling are our DFT code's without it, plus the changes that VASP finds in r²SCAN, since our DFT code can't add it with our PAW files that hold 4f electrons in the core."], "caution": "The crystal's structure or ground state is in some doubt; see the notes after the results.", "structure": {"cell": {"a": 7.718, "b": 4.453, "c": 7.864, "beta": 109.06}, "sites": [["Na", "1a", 0, 0, 0], ["Na", "1e", 0.5, 0.5, 0], ["Pr", "1f", 0, 0.5, 0.5], ["Er", "1g", 0.5, 0, 0.5], ["Te", "2m", 0.2577, 0, 0.7417], ["Te", "2n", 0.2649, 0.5, 0.2643]], "relaxed_in": "r²SCAN+rVV10", "starting_structure": "a calculated one from the Alexandria database"}, "values": {"band_gap_eV": 1.72, "gap_type": "direct", "valence_top_at": "Γ", "conduction_bottom_at": "Γ", "least_direct_gap_eV": 1.72, "band_gap_with_spin_orbit_eV": 1.43, "least_direct_gap_with_spin_orbit_eV": 1.43}, "ground_state": {"method": "r²SCAN+rVV10", "program": "our DFT code", "energy_above_hull_meV_per_atom": 7, "band_gap_eV": 1.38, "band_gap_with_spin_orbit_eV": 1.09, "magnetic_order_without_4f_moments": "none"}, "notes_on_the_results": {"notes": ["The gap with spin–orbit coupling is HSE06's, less the 0.29 eV that the coupling takes from the gap in VASP's r²SCAN on this structure. That is only an estimate, and may be too wide, since VASP's band edges weren't searched for. The least direct gap with it is estimated in the same way. The coupling can't be added in our DFT code, since our PAW files with 4f electrons in the core are only scalar-relativistic.", "The remaining notes are on the crystal's structure and ground state.", "The ground state's band edges weren't searched for again with spin–orbit coupling, so its gap with that may be too wide."]}, "run_times": {"this_property": ["Our DFT code, HSE06 single point with band energies (8 atoms, 54 k-points, bands at 4 k-points): 5.6 min on 16 vCPUs (Intel Xeon)."]}}